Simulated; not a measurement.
{"formula": "Sc3GaS2", "space_group": "Immm", "property": "electric field gradients and quadrupole couplings", "method": {"name": "r²SCAN", "program": "dft", "known_error": "In our tests on 74 crystals, 83 quadrupole couplings of various elements lay typically 10% from the measured ones, and within 25% four times in five, though small ones can be far off."}, "notes": ["The gradients are for atoms at rest. Vzz is the tensor's principal value of largest size. A coupling is the size of eQVzz/h, for the isotope's tabulated quadrupole moment Q (Stone, IAEA, INDC(NDS)-0833, 2021). A site's number counts its element's sites in the structure's order."], "caution": "Some of these results are doubtful; see the notes after them.", "values": {"sites": {"Sc1": {"Vzz_1e21_V_per_m2": -3.28, "asymmetry": 0.27, "isotope": "45Sc", "quadrupole_coupling_size_MHz": 17.4, "highest_NQR_line_MHz": 3.71}, "Sc2": {"Vzz_1e21_V_per_m2": 2.33, "asymmetry": 0.03, "isotope": "45Sc", "quadrupole_coupling_size_MHz": 12.4, "highest_NQR_line_MHz": 2.66}, "Ga": {"Vzz_1e21_V_per_m2": 7.6, "asymmetry": 0.42, "Vzz_axis": "along a", "isotope": "69Ga", "quadrupole_coupling_size_MHz": 31.4, "highest_NQR_line_MHz": 16.2}, "S": {"Vzz_1e21_V_per_m2": 0.46, "asymmetry": 0.8, "isotope": "33S", "quadrupole_coupling_size_MHz": 0.768, "highest_NQR_line_MHz": 0.423}}}, "structure": {"cell": {"a": 3.632, "b": 5.341, "c": 11.6}, "sites": [["Sc", "2a", 0, 0, 0], ["Sc", "4i", 0, 0, 0.3267], ["Ga", "2d", 0.5, 0, 0.5], ["S", "4j", 0.5, 0, 0.1666]], "relaxed_in": "r²SCAN", "starting_structure": "a calculated one from the Alexandria database"}, "ground_state": {"method": "r²SCAN", "program": "dft", "energy_above_hull_meV_per_atom": 38, "magnetic_order": "none"}, "notes_on_the_results": {"notes": ["By Löwdin's projections, Ga's p orbital along the axis of Vzz holds 0.82 electrons, and the two across it 0.98 each on average. These counts move charge from anions to cations, so they compare only between sites with like neighbours, and to about 0.03 electron. In our tests an imbalance of under 0.2 electron followed the gradient poorly.", "At Sc1, Sc2 and S, a coarser mesh of k-points may change the gradient by up to a quarter, or by 0.04 × 10²¹ V/m² where it is small.", "Where the asymmetry is near 1, Vzz's sign and axis say little."]}, "run_times": {"this_property": ["r²SCAN single point with electric field gradients (6 atoms, 3,645 k-points): 15 s on 16 vCPUs (AMD EPYC).", "r²SCAN single point with electric field gradients (6 atoms, 1,728 k-points): 25 s on 4 vCPUs (AMD EPYC).", "r²SCAN single point (6 atoms, 960 k-points): 20 s on 4 vCPUs (AMD EPYC).", "Together these used 7.0 vCPU-minutes."]}}